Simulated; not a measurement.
{"film": "amorphous Ga–Zn oxide (Ga:Zn = 1:2)", "defect": "one H in an oxygen vacancy", "method": "Plane-wave PAW DFT in VASP 6.6.1, with the potentials In_d, Ga_d_GW, Zn, O and H, at 450 eV, in a periodic amorphous cell of about 72 metal atoms, made self-consistent at the one k-point (¼, ¼, ¼). Each run begins with a rough one in PBEsol, which in a charged cell gives a BRMIX warning, as it starts from neutral atoms. Every run is a single point at a structure that r²SCAN relaxed in our DFT code, in a cell that a learned potential had quenched. A defect's structure is a minimum from a search about one site. It needn't be the lowest there, nor its charge the stable one. The cell has one defect for about 100 O, and a uniform background cancels any charge. Its O are matched to the perfect film's by the least movement, which also names any vacant site, and a distance from the defect is from the nearest of that site and its H. r²SCAN and LAK are meta-GGAs, and HSE06 is a screened hybrid. A shift is a core electron's binding energy, as XPS sees it, less its element's mean in the perfect cell. An initial-state shift has no hole, and is that of the depth of r²SCAN's 1s level, for the metals too. A shift with the hole comes from the cost in total energy of taking an electron from one atom's O 1s, In 3d, Ga 2p or Zn 2p shell and out of the cell, while the valence electrons relax, without spin, and the atoms and the other core electrons are held. That cost less the 1s level's depth is set against its mean over eight O, or two atoms of that metal, drawn at random from the perfect cell, and the difference is added to the initial-state shift. A defect's cell is aligned with the perfect one on the levels of the half of the atoms that lie furthest from the defect. The atoms described are any hydroxyl's O, the nearest metal to any H on metal and, where electrons are trapped, the nearby metal or pair of metals whose spheres gain most s electrons in r²SCAN. Beside an H, those must also match the metals that hold the electrons in our DFT code. If that leaves no O or no metal, the most changed one is added, which is that within 4 Å whose 1s level the defect moves most, up or down. In, Ga and Zn count as bonded to O within 2.65, 2.35 and 2.5 Å, and to H within 2.45, 2.2 and 2.25, and H to O within 1.3.", "film's_making": "The film is modelled by 7 cubic, periodic and stoichiometric cells of 156 atoms, with no surface and no hydrogen of their own. A learned potential cooled each from a melt, at 30 K/ps from 1,900 to 700 K, at no pressure. Most compositions were cooled more slowly, but those like this one then tend to crystallise. 1 more of this film's cells was dropped for beginning to crystallise. r²SCAN relaxed the cells to zero pressure, though a cube keeps a shear stress of about 1 GPa, and aged them: it put a vacancy (neutral, and +2) or a proton at each O, or a hydride beside each metal atom, relaxed, undid that and relaxed again, and kept any form that was over 0.04 eV lower with no O–O or metal–metal bond. A wider search can still find lower ones. A sputtered or ALD film isn't made so, and its structure may differ.", "known_errors": "An initial-state shift can have the wrong sign beside a defect: in our first 450 or so defects, r²SCAN's hole added 0.4 to 1.0 eV at a hydroxyl, and took 0.3 to 1.0 eV from a metal with trapped electrons, 0.2 ± 0.1 from a hydride's metal and 0.1 ± 0.2 from an O beside a vacancy. Beside a charged defect that was alone, with no free carriers, the shifts would be roughly 0.2 eV higher for each positive charge and lower for each negative one, which can be 100% of them, and that isn't added. The few drawn atoms leave the zero of the shifts with a hole unsure by about 0.04 eV, or 8% of a shift of 0.5 eV. In five defects' cells, a cutoff of 600 eV or four k-points moved r²SCAN's shifts by at most 0.01 eV, or 2% of their mean size. Between gases, such shifts were within about 5% of those of PySCF with all electrons, though each metal had only two or three gases. No larger cell was tried, and no second code has repeated a film.", "lab_check": "Against hydroxyls' measured O 1s shifts in eight crystalline hydroxides and oxyhydroxides, r²SCAN's were 14% (0.16 eV) off on average, mostly too small, which passes our bar of 25%. LAK's and HSE06's were 12% off. In amorphous InGaZnO₄, ZnGa₂O₄ and ZnAl₂O₄, seven separations of O 1s from a metal's line, less the same in that metal's own oxide, were 92% (0.23 eV) off in r²SCAN, which misses that bar, though the sources themselves scatter by 0.1 to 0.3 eV. The shifts of metal–metal bonds in GaSe and InSe had the right sign and were 33% too small, but are too few for a test. No shift at a vacancy or a hydride was checked.", "series": "XPS shifts: single H atoms in oxygen vacancies in amorphous Ga–Zn oxide (Ga:Zn = 1:2)", "cell": {"name": "cell 4, site 75", "atoms_with_no_defect": "Ga24 Zn48 O84", "side_Å": 12.56, "film's_density_g/cm³": 5.14}, "charge": "−1", "hydrogen_is": "H on metal", "metals_about_the_vacant_site_in_the_perfect_film": "Ga3", "atoms_within_4_Å_of_the_defect_or_described_below,_by_their_numbers_in_this_cell,_xyz_in_Å": "the vacant site: -2.49 1.32 -0.42; H 155: 0.00 0.00 0.00; Ga 6: -2.27 1.60 1.04; Zn 40: 1.26 0.45 0.91; Ga 3: -1.91 2.61 -1.25; Zn 51: -0.90 -1.18 1.11; O 89: -4.15 1.38 0.78; Ga 10: -4.82 0.41 -0.63; O 87: -1.30 -2.20 -0.67; O 124: 0.97 -1.05 2.25; O 142: -2.07 0.07 2.00; O 79: -1.33 1.94 -2.92; O 74: -3.46 3.59 -1.93; O 92: 1.37 2.47 0.93; O 145: 1.60 -2.62 -0.35; O 72: -4.99 1.15 -2.35; O 139: -1.62 3.01 2.15; O 114: -1.01 4.18 -0.59; O 103: 3.22 0.46 0.68; O 130: -4.52 -1.28 -1.24; Ga 20: 0.13 -3.24 -1.26; Zn 45: -2.80 -2.06 -1.80; Zn 56: -0.13 3.72 1.13; Zn 34: 1.83 -2.74 1.74; Zn 57: -2.32 0.65 -4.13; Ga 18: -5.84 1.95 1.34; Zn 35: -5.06 4.18 -0.78; Zn 58: -4.30 2.72 -3.56; O 117: -1.91 -2.85 1.92; Zn 49: 3.17 2.36 -0.07", "about_this_form": ["Its H is bonded as at charge +1, and metals nearby trap the two further electrons. Except in Ga-rich films with no In, such forms nearly always lie over their site's form at +1 in HSE06, even with the Fermi level at the conduction edge."], "atoms": [{"line": "O 1s of atom 124", "is": "the most changed O within 4 Å", "neighbours_(and_how_many_O_each_metal_has)": "Zn at 1.90 Å (4 O), Zn at 1.96 Å (4 O), Zn at 2.03 Å (3 O), Zn at 2.20 Å (4 O)", "from_the_defect_Å": 2.67, "in_the_perfect_film": "Zn at 1.87 Å (3 O), Zn at 1.89 Å (4 O), Zn at 2.03 Å (4 O), Zn at 2.16 Å (4 O)", "moved_from_there_Å": 0.35, "initial-state_shift_in_r²SCAN_eV": -0.23, "of_which_the_change_from_the_perfect_film_eV": -1.05, "shift_with_the_hole_eV": {"r²SCAN": -0.49, "LAK": -0.49, "HSE06": -0.52}}, {"line": "Zn 2p of atom 40", "is": "the nearest metal to an H on metal", "neighbours": "O at 1.97, 2.02 and 2.03 Å; H at 1.62 Å; nearest metal Zn at 2.72 Å", "from_the_defect_Å": 1.62, "in_the_perfect_film": "O at 1.87, 1.89 and 1.95 Å; nearest metal Zn at 2.85 Å", "moved_from_there_Å": 0.47, "initial-state_shift_in_r²SCAN_eV": -0.01, "of_which_the_change_from_the_perfect_film_eV": -0.94, "shift_with_the_hole_eV": {"r²SCAN": -0.27, "LAK": -0.32, "HSE06": -0.31}}, {"line": "Ga 2p of atom 3", "is": "a metal with a share of the trapped electrons", "neighbours": "O at 1.89, 1.93 and 1.96 Å; nearest metal Ga at 2.52 Å", "from_the_defect_Å": 1.64, "in_the_perfect_film": "O at 1.80, 1.84, 1.87 and 1.88 Å; nearest metal Zn at 3.14 Å", "moved_from_there_Å": 0.32, "s_electrons_gained_in_r²SCAN": 0.1, "initial-state_shift_in_r²SCAN_eV": 0.19, "of_which_the_change_from_the_perfect_film_eV": -0.04, "shift_with_the_hole_eV": {"r²SCAN": -0.15, "LAK": -0.2, "HSE06": -0.15}}, {"line": "Ga 2p of atom 6", "is": "a metal with a share of the trapped electrons", "neighbours": "O at 1.83, 1.91 and 1.91 Å; nearest metal Ga at 2.52 Å", "from_the_defect_Å": 1.5, "in_the_perfect_film": "O at 1.82, 1.84, 1.84 and 1.90 Å; nearest metal Ga at 2.93 Å", "moved_from_there_Å": 0.48, "s_electrons_gained_in_r²SCAN": 0.07, "initial-state_shift_in_r²SCAN_eV": -0.01, "of_which_the_change_from_the_perfect_film_eV": -0.32, "shift_with_the_hole_eV": {"r²SCAN": -0.32, "LAK": -0.4, "HSE06": -0.34}}], "other_atoms_within_4_Å": {"columns": "the atom (and its neighbours), its distance from the defect in Å, its initial-state shift in r²SCAN, and the change in that from the perfect film, in eV", "rows": ["Zn 51 (4 O and 1 H, was 4 O) 1.85 -0.19 -0.45", "O 89 (Ga3) 2.05 0.30 0.17", "Ga 10 (4 O, was 5 O) 2.51 0.43 -0.01", "O 87 (Ga2Zn2, was GaZn2) 2.64 0.01 -0.09", "O 142 (GaZn2, was GaZn3) 2.76 -0.77 -0.78", "O 79 (Ga2Zn) 2.82 -0.07 -0.04", "O 74 (Ga2Zn2) 2.89 0.17 -0.17", "O 92 (Zn4) 2.97 -0.36 -0.61", "O 145 (Ga2Zn) 3.09 0.03 0.00", "O 72 (GaZn3) 3.16 0.37 0.37", "O 139 (Ga2Zn) 3.20 -0.11 -0.64", "O 114 (GaZn3) 3.23 0.11 -0.53", "O 103 (Zn4) 3.32 -0.18 -0.23", "O 130 (GaZn3) 3.39 0.40 0.21", "Ga 20 (4 O) 3.48 0.06 0.05", "Zn 45 (4 O) 3.66 0.21 0.12", "Zn 56 (4 O) 3.70 -0.35 -0.36", "Zn 34 (4 O) 3.72 -0.29 -0.28", "Zn 57 (4 O) 3.77 -0.12 0.15", "Ga 18 (4 O) 3.84 0.03 0.07", "Zn 35 (4 O) 3.86 0.04 -0.14", "Zn 58 (5 O) 3.88 0.16 0.10", "O 117 (GaZn3) 3.93 -0.17 -0.33", "Zn 49 (4 O) 3.95 0.38 -0.16"]}, "initial-state_shifts_in_r²SCAN_of_the_cell's_83_O": {"mean_change_from_the_perfect_film_of_the_14_within_4_Å_eV": -0.27, "greatest_eV": {"here": 0.58, "at_the_same_sites_in_the_perfect_film": 0.81}, "number_over_+0.8_eV": {"here": 0, "at_the_same_sites_in_the_perfect_film": 1}}, "rough_addition_to_the_shifts_beside_the_defect_if_it_were_alone,_with_no_background_or_free_carriers,_as_a_point_charge_in_the_film's_calculated_static_permittivity_eV": -0.25, "mean_seconds_for_one_hole_on_16_vCPUs,_with_the_last_two_starting_from_r²SCAN's_orbitals": {"the start in PBEsol": 225, "r²SCAN": 262, "LAK": 291, "HSE06": 2226}, "run_times": ["r²SCAN ground state, with core levels and field gradients, in VASP, 2 runs (156 atoms): 346 to 521 s each on 16 vCPUs (Intel Xeon).", "single points with a core hole in r²SCAN, then LAK, then HSE06, in VASP, 4 runs (156 atoms): 2,508 to 3,458 s each on 16 vCPUs (AMD EPYC, Intel Xeon).", "LAK ground state, with core levels and field gradients, in VASP (156 atoms): 515 s on 16 vCPUs (Intel Xeon).", "HSE06 ground state, with core levels and field gradients, in VASP (156 atoms): 2,785 s on 16 vCPUs (AMD EPYC)."]}